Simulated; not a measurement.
{"formula": "Pb3(AsO4)Br3", "space_group": "R3m", "property": "orbital make-up of the electronic states", "method": {"name": "r²SCAN+rVV10, with Löwdin's projections of the states", "program": "our DFT code", "known_error": "In our tests on 61 crystals, our DFT code and VASP agreed within 0.05 eV on a centre and 1 point on a share nine times in ten, but another choice of orbitals often changes a share by 10 to 60% of itself, and typically moves a centre by 0.1 eV, or by 0.3 for an early metal's d and 0.7 for a metal's p."}, "notes": ["Our DFT code projects the states on free atoms' orbitals, made orthogonal by Löwdin's method, and our own script averages over energy, so counts and shares are approximate.", "A shell's centre is the mean energy of the middle 80% of its filled states, over all its element's atoms, and its marks are the means around their 10% and 90% points. Its count includes its share of the bonds, so a formally empty shell has one too.", "What a shell has below the lowest energy that is counted, as in the 2s bands of N, O and F, is left out, so its count can be short.", "Energies are from the valence-band top, and states are counted down to −12 eV, or −17 for Pb 6s and As 4s. A shell may have gaps between its marks, so its centre is a mean and needn't be a level. Weight in a distant band can pull a mark far out, and the centre too.", "The shares of the highest filled and the lowest empty state are means over any states that are degenerate with them. Those within 0.3 eV can differ, since a flatter band nearby can outweigh that state.", "The rest of the states lies in shells that aren't named, such as most elements' outer s, or in no orbital, as between the atoms.", "These states are calculated without spin–orbit coupling, which would split Br 4p and Pb 6p.", "The remaining notes are on the crystal's structure and ground state.", "The gap in r²SCAN+rVV10 is typically 20 to 30% too narrow, by our tests.", "With spin–orbit coupling a gap in r²SCAN+rVV10 is usually too narrow, so it needn't be nearer the real one than the gap without."], "values": {"filled_shells": {"Pb 6s": {"electrons_per_atom": 1.9, "centre_eV": -5.6, "lower_mark_eV": -7.6, "upper_mark_eV": -0.4}, "Pb 6p": {"electrons_per_atom": 1.0, "centre_eV": -2.37, "lower_mark_eV": -4.5, "upper_mark_eV": -1.1}, "As 4s": {"electrons_per_atom": 0.5, "centre_eV": -8.63, "lower_mark_eV": -8.9, "upper_mark_eV": -6.5}, "As 4p": {"electrons_per_atom": 1.2, "centre_eV": -4.86, "lower_mark_eV": -6.3, "upper_mark_eV": -3.2}, "O 2p": {"electrons_per_atom": 4.9, "centre_eV": -2.71, "lower_mark_eV": -6.4, "upper_mark_eV": -0.9}, "Br 4p": {"electrons_per_atom": 5.4, "centre_eV": -1.23, "lower_mark_eV": -2.7, "upper_mark_eV": -0.3}}, "shares_within_0.3_eV_of_the_valence_band_top_percent": {"Br 4p": 62, "Pb 6s": 17, "O 2p": 16, "Pb 6p": 3, "the rest": 1}, "shares_within_0.3_eV_of_the_conduction_band_bottom_percent": {"Pb 6p": 75, "Br 4p": 6, "O 2p": 3, "As 4s": 1, "As 4p": 1, "Pb 6s": 1, "the rest": 12}, "shares_of_the_highest_filled_state_percent": {"Br 4p": 57, "O 2p": 21, "Pb 6s": 19, "Pb 6p": 2, "the rest": 1}, "shares_of_the_lowest_empty_state_percent": {"Pb 6p": 79, "O 2p": 5, "Br 4p": 4, "Pb 6s": 1, "the rest": 10}}, "structure": {"cell": {"a": 14.531, "c": 4.674}, "sites": [["Pb", "9b", 0.1004, 0.8996, 0], ["As", "3a", 0, 0, 0.4568], ["O", "3a", 0, 0, 0.0863], ["O", "9b", 0.065, 0.935, 0.5401], ["Br", "9b", 0.1984, 0.8016, 0.5953]], "relaxed_in": "r²SCAN+rVV10", "starting_structure": "a calculated one, made by putting other elements into a structure from the Materials Project or the Crystallography Open Database and relaxing it with the learned potential PET-OMat"}, "ground_state": {"method": "r²SCAN+rVV10", "program": "our DFT code", "energy_above_hull_meV_per_atom": 37, "magnetic_order": "none"}, "run_times": {"this_property": ["Our DFT code, r²SCAN+rVV10 single point with density of states (11 atoms, 6×6×6 k-mesh, 13×13×13 k-mesh for the density of states): 92 s on 16 vCPUs (Intel Xeon)."]}}